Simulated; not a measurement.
{"formula": "C7H5NO5Sr", "space_group": "P-1", "property": "Seebeck coefficient against doping and temperature", "of": {"carriers": "holes"}, "method": {"name": "Boltzmann equation at a constant relaxation time, on HSE06's bands with spin–orbit coupling, as our own script fitted them to its levels and r²SCAN's", "program": "The DFT code and BoltzTraP2 26.3.1", "known_error": "In our only tests with gaps over 1 eV in r²SCAN, on three oxides and TiCoSb, whose gaps reach 2.2 eV, it fell short of all 14 measured coefficients, typically by a third."}, "notes": ["BoltzTraP2 interpolated the bands from 316 k-points that symmetry leaves distinct, and misses further points near the edges by about 2 meV.", "Each mass is that of one parabolic band with as many holes and the same conductivity or Seebeck coefficient.", "The values without an axis are for grains of all orientations side by side. In so low a symmetry the axes are the conductivity's principal ones, which are found anew at each doping and temperature.", "While one sign of carrier conducts, the coefficient depends on how the relaxation time changes with energy, and not on its length. The second set of values has scattering in proportion to the density of states, which in doped crystals missed measurements by more, nearly always falling short, and sometimes had the wrong sign.", "The highest power factor is sought among the dopings of 10¹⁷ to 10²¹ per cm³ that give the coefficient the carriers' own sign, and leave the Fermi level within 0.5 eV of the gap.", "Doping only moves the Fermi level in the static crystal's bands, which is crude at 10²¹ per cm³. Phonon drag and polarons are left out, and whether the crystal can be so doped or so heated isn't calculated.", "The remaining notes are on the crystal's structure and ground state.", "The gap in r²SCAN+rVV10 is typically 20 to 30% too narrow, by our tests."], "values": {"net_doping_per_cm3": [1e+18, 1e+19, 1e+20, 1e+21], "seebeck_coefficient_microvolt_per_K": {"300 K": [706, 508, 309, 112], "600 K": [744, 546, 346, 138], "900 K": [756, 557, 358, 149]}, "seebeck_coefficient_with_scattering_by_density_of_states_microvolt_per_K": {"300 K": [706, 508, 310, 112], "600 K": [745, 547, 347, 140], "900 K": [759, 561, 362, 154]}, "seebeck_coefficient_by_axis_microvolt_per_K": {"best conducting": {"300 K": [698, 500, 301, 97], "600 K": [728, 530, 330, 120], "900 K": [739, 540, 341, 131]}, "second": {"300 K": [715, 516, 318, 126], "600 K": [759, 561, 361, 154], "900 K": [767, 568, 369, 158]}, "third": {"300 K": [779, 581, 387, 184], "600 K": [808, 610, 410, 190], "900 K": [810, 611, 411, 199]}}, "conductivity_over_relaxation_time_1e18_per_ohm_m_s": {"300 K": [0.0066, 0.066, 0.66, 6.9], "600 K": [0.0064, 0.064, 0.64, 6.2], "900 K": [0.0056, 0.056, 0.56, 5.2]}, "conductivity_over_relaxation_time_by_axis_1e18_per_ohm_m_s": {"best conducting": {"300 K": [0.014, 0.14, 1.4, 13], "600 K": [0.012, 0.12, 1.2, 11], "900 K": [0.0098, 0.098, 0.96, 8.5]}, "second": {"300 K": [0.0052, 0.052, 0.53, 5.7], "600 K": [0.0057, 0.057, 0.57, 5.8], "900 K": [0.0053, 0.053, 0.53, 5.1]}, "third": {"300 K": [0.00093, 0.0093, 0.095, 1.6], "600 K": [0.0016, 0.017, 0.17, 2.0], "900 K": [0.0019, 0.019, 0.19, 2.0]}}, "fermi_level_below_the_valence_band_top_eV": {"300 K": [-0.16, -0.1, -0.04, 0.05], "600 K": [-0.35, -0.23, -0.11, 0.04], "900 K": [-0.56, -0.38, -0.2, 0.01]}, "conductivity_mass_in_electron_masses": {"300 K": [4.3, 4.3, 4.3, 4.1], "600 K": [4.4, 4.4, 4.4, 4.5], "900 K": [5.0, 5.0, 5.0, 5.4]}, "seebeck_mass_in_electron_masses": {"300 K": [5.2, 5.2, 5.1, 4.1], "600 K": [3.5, 3.5, 3.4, 2.7], "900 K": [2.5, 2.5, 2.5, 2.0]}, "highest_power_factor_over_relaxation_time_1e10_W_per_m_K2_s": {"300 K": 9.7, "600 K": 13, "900 K": 13}, "doping_at_that_power_factor_per_cm3": {"300 K": 5e+20, "600 K": 6e+20, "900 K": 6e+20}, "seebeck_coefficient_at_that_power_factor_microvolt_per_K": {"300 K": 167, "600 K": 189, "900 K": 197}, "gap_of_these_bands_eV": 4.27}, "structure": {"cell": {"a": 6.377, "b": 6.771, "c": 9.953, "alpha": 94.79, "beta": 92.14, "gamma": 118.1}, "sites": [["Sr", "2i", 0.1872, 0.3731, 0.1173], ["C", "2i", 0.0859, 0.8248, 0.1953], ["C", "2i", 0.1693, 0.8041, 0.3348], ["C", "2i", 0.1934, 0.9584, 0.4428], ["C", "2i", 0.2449, 0.925, 0.5726], ["C", "2i", 0.2754, 0.6069, 0.474], ["C", "2i", 0.2863, 0.7446, 0.5895], ["C", "2i", 0.35, 0.7045, 0.7279], ["O", "2i", 0.0493, 0.9884, 0.181], ["O", "2i", 0.0533, 0.6724, 0.1026], ["O", "2i", 0.298, 0.7976, 0.8282], ["O", "2i", 0.4577, 0.2565, 0.9651], ["O", "2i", 0.4516, 0.586, 0.735], ["N", "2i", 0.213, 0.6311, 0.3497], ["H", "2i", 0.1687, 0.1004, 0.4225], ["H", "2i", 0.2548, 0.0372, 0.6598], ["H", "2i", 0.3155, 0.4697, 0.4838], ["H", "2i", 0.377, 0.1166, 0.9048], ["H", "2i", 0.4472, 0.7714, 0.9645]], "relaxed_in": "r²SCAN+rVV10", "starting_structure": "a measured one from the Crystallography Open Database"}, "ground_state": {"method": "r²SCAN+rVV10", "program": "dft", "energy_above_hull_meV_per_atom": 161, "magnetic_order": "none"}, "notes_on_the_results": {"notes": ["The bands are r²SCAN's, corrected by a fit to HSE06's own levels at 61 k-points. Near the edges the fit misses a point that is left out of it by about 28 meV, on average.", "The bands have a gap of 4.27 eV, against a gap of 3.40 eV in r²SCAN with spin–orbit coupling.", "Within 0.3 eV of their top, the valence bands have maxima at the zone-boundary point k = (0.5, 0, −0.5) (one valley). Here k is in the reciprocal axes of the conventional cell. Near the valence band's top the fit misses one of HSE06's own levels by 85 meV, so a valley there may be only the fit's, and the holes' masses and coefficients may be well off. Valleys with a barrier of under 15 meV between them count as one."]}, "run_times": {"this_property": ["r²SCAN single point, 2 runs (38 atoms): 9 s (32 k-points) and 18 s (120 k-points) on 16 vCPUs (AMD EPYC).", "r²SCAN single point with band energies, 3 runs (38 atoms, 32 k-points): from 8 s (bands at 15 k-points) to 21 s (bands at 104 k-points) on 16 vCPUs (AMD EPYC), summing to 40 s.", "r²SCAN+SOC single point with band energies, 6 runs (38 atoms, 32 k-points): from 20 s (bands at 7 k-points) to 67 s (bands at 91 k-points) on 16 vCPUs (AMD EPYC), summing to 4.4 min.", "Gaussian-process model of a hybrid's correction to the bands, 5 runs: 1 to 4 s each on 4 vCPUs (AMD EPYC), summing to 12 s.", "HSE06+SOC single point with band energies, 5 runs (38 atoms, 12 k-points, light settings): from 48 s (bands at 9 k-points) to 3.1 min (bands at 12 k-points) on 32 vCPUs, summing to 10 min.", "BoltzTraP2, band interpolation and Boltzmann transport (38 atoms, 17 bands, 316 irreducible k-points): 7 s on 4 vCPUs (AMD EPYC).", "BoltzTraP2, band interpolation and search for valleys (38 atoms, 17 bands, 316 irreducible k-points): 3 s on 4 vCPUs (AMD EPYC).", "Together these used 6.9 vCPU-hours."]}}